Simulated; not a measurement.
{"formula": "Rb2LiAlH6", "space_group": "P-3m1", "property": "spin–orbit splittings at the band edges", "method": {"name": "r²SCAN with spin–orbit coupling", "program": "dft", "known_error": "In our tests on 11 semiconductors with no atom heavier than tellurium, r²SCAN's split-off energies were typically 5% under the measured ones (in Carrier and Wei, arXiv:cond-mat/0403409), while its gaps are usually too narrow, and its spin splittings have had only one test against measurement (Sakano et al., arXiv:1205.3005)."}, "notes": ["The bands, and so the gap, were made self-consistent with spin–orbit coupling, with no atom moved.", "The crystal has an inversion, which with time reversal keeps every level twofold, so no band's spins are split.", "The remaining notes are on the crystal's structure and ground state.", "The gap in r²SCAN is typically 20 to 30% too narrow, by our tests."], "values": {"r²SCAN_gap_without_the_coupling_eV": 3.07, "r²SCAN_gap_with_the_coupling_eV": 3.07, "valence_top_at": "M", "conduction_bottom_at": "Γ", "valence_spin_splitting_meV": 0, "valence_spin_splitting_coefficient_α_eV_Å": 0, "conduction_spin_splitting_meV": 0, "conduction_spin_splitting_coefficient_α_eV_Å": 0}, "structure": {"cell": {"a": 5.875, "c": 4.871}, "sites": [["Rb", "2d", "1/3", "2/3", 0.2517], ["Li", "1a", 0, 0, 0], ["Al", "1b", 0, 0, 0.5], ["H", "6i", 0.1377, 0.8623, 0.7194]], "relaxed_in": "r²SCAN", "starting_structure": "a calculated one, made by putting other elements into a structure from the Materials Project or the Crystallography Open Database and relaxing it with the learned potential PET-OMat"}, "ground_state": {"method": "r²SCAN", "program": "dft", "energy_above_hull_meV_per_atom": 0, "magnetic_order": "none"}, "notes_on_the_results": {"notes": ["Without the coupling, neither edge is a threefold level that lies clear of the other bands, so no split-off energy is given."]}, "run_times": {"this_property": ["r²SCAN+SOC single point with band energies (10 atoms, 80 k-points, with a search for the band edges over many further k-points): 4 s on 16 vCPUs (AMD EPYC)."]}}